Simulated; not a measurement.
{"formula": "MgGeAs2", "space_group": "I-42d", "property": "point defect", "of": {"defect": "Yb on Mg's site"}, "method": {"name": "r²SCAN supercell at one k-point, searched from several starting structures in PBEsol, corrected for its size, and set against HSE06's band edges", "program": "VASP 6.6.1, with our DFT code for the band edges and the permittivity, and pydefect 0.10.1 for the correction", "known_error": "Levels of a 4f shell weren't checked against measurement, but in r²SCAN Eu's lay 1.1 and 2.9 eV nearer the valence band, in two crystals, than an empirical model of spectra puts them; formation energies were 0.5 eV off for Schottky and Frenkel pairs, nearly all in halides, and a like calculation of neutral oxygen vacancies was 0.8 eV off."}, "notes": ["Charges from +4 to −2 were calculated, in a supercell of 48 atoms whose images lie 10.9 Å apart. There, at one mean-value k-point, away from Γ, VASP relaxed 25 defect structures with PBEsol, and then, with r²SCAN, the best at each charge that the defect held. A relaxation stops, often at its first step in the second functional, once it is predicted to gain under 4 meV more in the first or 8 meV in the second, and that gain is counted. One that runs out of steps may have up to 50 meV left. The size correction (after Kumagai and Oba) uses a static permittivity of 11.9 to 12.5 by axis.", "An electron that might trap itself beside it wasn't sought. Only the nearest neighbours are listed, so longer bonds may be left out.", "The remaining notes are on the crystal's structure and ground state.", "The gap in r²SCAN is typically 20 to 30% too narrow, by our tests."], "caution": "Some of these results are doubtful; see the notes after them.", "values": {"stable_charges": null, "transition_levels": null, "formation_energy_with_fermi_level_at_valence_band_top_eV": null, "formation_energy_with_fermi_level_in_mid_gap_eV": null}, "structure": {"cell": {"a": 5.962, "c": 11.097}, "sites": [["Mg", "4a", 0, 0, 0], ["Ge", "4b", 0, 0, 0.5], ["As", "8d", 0.2752, 0.25, 0.125]], "relaxed_in": "r²SCAN", "starting_structure": "a calculated one from the Materials Project"}, "ground_state": {"method": "r²SCAN", "program": "our DFT code", "energy_above_hull_meV_per_atom": 8, "magnetic_order": "none"}, "notes_on_the_results": {"notes": ["The band edges are HSE06's, by our DFT code, 1.5 eV apart. Aligned by the mean electrostatic potential, HSE06's valence-band top lies 0.18 eV below r²SCAN's, and its conduction-band bottom 0.11 eV above r²SCAN's, whose gap is 1.21 eV with the supercell's settings. Unless it is said below, a deep level stays put while those edges move, so its depth changes by that edge's shift.", "The defect's levels aren't settled, since at a charge of −2 the whole cell rearranged. Started from the same rearrangement, the perfect supercell gains nothing that matters in PBEsol, so the rearrangement is the defect's own, and reaches too far for this cell.", "The study goes on without counting those runs of the defect, so none of the numbers below is settled. As the Fermi level rises through the gap, the defect's charge goes from +1 to 0. (+1/0) lies 1.27 eV above the valence-band top and 0.24 eV below the conduction-band bottom: its hole traps itself on a single Yb (one with 4 As neighbours). That comes from the closed shell's own orbital, counted from the band edge, which avoids the self-interaction that spreads such a carrier. This level moves with that edge, so HSE06's shift is no part of its depth.", "At a charge of 0, it has 4 As at 2.78 Å, where Mg had 4 As at 2.62 Å. At a charge of +1 the defect has the trapped hole. 100% of its orbital is on one Yb. The Yb's 4 bonds to As, of 2.78 Å, lengthen by 0.02 Å.", "Formation energy, not settled: 0.92 eV with the Fermi level in mid-gap (0.17 eV at the valence-band top and 1.43 eV at the conduction-band bottom), under the conditions of growth that favour the defect most, with chemical potentials, counted from the elements at 0 K, of −2.89 eV for Yb and −1.28 eV for Mg, in equilibrium with solid GeAs₂ from the Materials Project, solid GeAs from the Materials Project and solid YbMg₂As₂ (structure by analogy). These energies put the crystal 8 meV per atom above its competing phases of other formulas, which is within the functional's error, so it is taken as level with them, which narrows the chemical potentials' range or fixes them.", "At a charge of +1 the defect can capture an electron from the conduction-band bottom, which frees 0.24 eV. Its luminescence isn't settled, since its levels aren't, so these numbers are only for information. The atoms then move, by 1.1 amu^½ Å in mass-weighted distance, and give 0.04 eV to phonons, so the emission peaks at 0.20 eV. They relax too little within the cell for the phonons' energy to be told from noise, but by a classical estimate the band is 0.11 eV wide at half its height at 300 K. As it came, that energy is 22 meV, for a Huang–Rhys factor of 1.7, which is only for information. The two states' parabolas cross 0.27 eV up, which is the classical barrier to capture without light. Any error in HSE06's gap passes into these energies.", "At a charge of −2 at least one starting structure didn't settle, or rearranged the whole cell, and is left out. Where Yb has a partly filled d or f shell, its levels are less sure, since r²SCAN misplaces such a shell. Spin–orbit coupling is left out, though it is strong in the f shell of Yb.", "These further numbers aren't settled. Another state at a charge of −2 isn't counted, since the whole cell rearranged. If it is counted, then by r²SCAN's own states, at +3, +2, +1, 0, −1 and −2, without the trapped one, the uncounted state at a charge of −2 misses being stable by 0.84 eV."]}, "run_times": {"this_property": ["Our DFT code, r²SCAN single point (8 atoms, 75 k-points): 8 s on 4 vCPUs (AMD EPYC).", "Our DFT code, HSE06 single point with band energies (8 atoms, 75 k-points, bands at 5 k-points): 66 s on 16 vCPUs (AMD EPYC).", "Our DFT code, r²SCAN single point with band energies (8 atoms, 5×5×5 k-mesh, bands at 4 k-points): 11 s on 4 vCPUs (AMD EPYC).", "Our DFT code, r²SCAN DFPT Γ-point phonons, permittivity and Born charges with their ground state (8 atoms, 147 k-points, 8×8×8 k-mesh for the density and further k-points of its own for the field's response): 7.6 min on 4 vCPUs (Intel Xeon Platinum 8259CL).", "pydefect, finite-size charge corrections, 32 runs: 2 to 3 s each on 4 vCPUs, summing to 78 s.", "Its runs, timed or not, include those on the perfect crystal, and any on an element, but not those behind its hull of competing phases."]}}